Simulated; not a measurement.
{"formula": "EuIr2P2", "space_group": "P3_221", "property": "lattice thermal conductivity", "of": {"temperature_K": 600}, "method": {"name": "the phonons' Boltzmann equation with three-phonon, four-phonon and isotope scattering but none by spins, and wave-like tunnelling between branches, on forces from r²SCAN", "program": "The DFT code, phono3py 4.13 and FourPhonon 1.3, with our own scripts for the force constants", "known_error": "In our test of r²SCAN near 300 K on 44 crystals that are bonded in three dimensions, it lay typically 13% above single crystals' measured values and 50% above polycrystals', and one in ten was off by a factor of 2. None of those was a metal or a magnet, or held hydrogen."}, "notes": ["The crystal is taken as perfectly ordered, and any mixing of its elements on one kind of site, as in a solid solution, would usually lower the conductivity, and greatly if their masses differ widely.", "The conductivity is a mean over directions, for the perfect lattice as it is at 0 K, whether or not that survives to this temperature.", "The force constants were fitted to the forces in 48 randomly displaced supercells, with Born charges found by perturbation theory with PBEsol+U, on the crystal as relaxed in that, with a U of 8.8 eV on Eu.", "The strongest bonds set the cubic forces' share, which says little of a loosely held atom.", "The carriers' medians are weighted by the heat that each mode carries, and that of the free path needn't be the product of the other two. These medians follow whichever modes still carry the heat, so more scattering can raise them.", "Branches are counted from the lowest at each wavevector.", "The phonons' mesh has 567 wavevectors, and a listed mode's share of the heat is that of all its equivalent wavevectors together. The modes nearest Γ also stand for the longer waves that the mesh misses, so their shares, and those of the lowest frequencies, depend on the mesh.", "Tunnelling between branches is in the conductivity, and is left out of the shares of the heat and of the medians.", "An element's sites are numbered in the order in which the structure lists them.", "The heat capacity and the diffusivity too are the vibrations' alone.", "Wavevectors q are in the reciprocal axes of the conventional cell.", "The values leave out spin–orbit coupling.", "The remaining notes are on the crystal's structure and ground state.", "r²SCAN can make the volume of a compound of divalent Eu 5% too small.", "r²SCAN puts europium's filled 4f states too high, so the real gap may be much wider than r²SCAN's.", "The ground state's band edges weren't searched for again with spin–orbit coupling, so its gap with that may be too wide. The ground state's two gaps alone don't show whether spin–orbit coupling has inverted the bands.", "With spin–orbit coupling a gap in r²SCAN is usually too narrow, unless the bands are inverted, so it needn't be nearer the real one than the gap without.", "r²SCAN can choose the wrong magnetic order, or give one to a crystal that really has none."], "values": {"conductivity_W_per_m_K": 2.7, "conductivity_by_axis_W_per_m_K": {"a": 2.1, "b": 2.1, "c": 3.9}, "isotopically_pure_conductivity_W_per_m_K": 2.7, "conductivity_in_100_nm_grains_W_per_m_K": 2.0, "conductivity_by_axis_within_one_100_nm_grain_W_per_m_K": {"a": 1.6, "b": 1.6, "c": 2.9}, "frequency_below_which_heat_is_carried_in_100_nm_grains_cm-1": {"50%": 55, "90%": 112}, "percent_of_heat_by_the_lowest_three_branches_in_100_nm_grains": 66, "lattice_thermal_diffusivity_mm2_per_s": 1.2, "isochoric_heat_capacity_MJ_per_m3_K": 2.2, "heat_carriers": {"median_free_path_nm": 26, "median_speed_km_per_s": 2.1, "median_lifetime_ps": 12, "percent_of_heat_capacity_that_carries_half_the_heat": 0.95}, "frequency_below_which_heat_is_carried_cm-1": {"50%": 46, "90%": 99}, "percent_of_heat_by_frequency_cm-1": {"0 to 20": 8, "20 to 40": 26, "40 to 60": 32, "60 to 80": 16, "80 to 100": 8, "100 to 120": 4, "120 to 140": 2, "over 140": 3}, "percent_of_heat_by_branch": {"1": 21, "2": 24, "3": 29, "4": 7, "5": 3, "6": 1, "7 to 45": 15}, "modes_that_carry_the_most_heat": [{"branch": 3, "at": "q = (1/9, 0, 0)", "equivalent_wavevectors": 6, "frequency_cm-1": 27, "speed_km_per_s": 4.2, "lifetime_ps": 28, "percent_of_heat": 5.2}, {"branch": 3, "at": "q = (0, 0, 1/7)", "equivalent_wavevectors": 2, "frequency_cm-1": 33, "speed_km_per_s": 4.7, "lifetime_ps": 39, "percent_of_heat": 3.6}, {"branch": 3, "at": "q = (0, 1/9, 1/7)", "equivalent_wavevectors": 6, "frequency_cm-1": 42, "speed_km_per_s": 4.3, "lifetime_ps": 19, "percent_of_heat": 3.5}, {"branch": 3, "at": "q = (1/9, 0, 1/7)", "equivalent_wavevectors": 6, "frequency_cm-1": 43, "speed_km_per_s": 4.4, "lifetime_ps": 18, "percent_of_heat": 3.4}, {"branch": 3, "at": "q = (1/9, 1/9, 1/7)", "equivalent_wavevectors": 12, "frequency_cm-1": 56, "speed_km_per_s": 3.7, "lifetime_ps": 13, "percent_of_heat": 2.8}, {"branch": 2, "at": "q = (1/9, 0, 0)", "equivalent_wavevectors": 6, "frequency_cm-1": 16, "speed_km_per_s": 2.5, "lifetime_ps": 37, "percent_of_heat": 2.5}, {"branch": 1, "at": "q = (1/9, 0, 0)", "equivalent_wavevectors": 6, "frequency_cm-1": 12, "speed_km_per_s": 1.9, "lifetime_ps": 55, "percent_of_heat": 2.1}, {"branch": 3, "at": "q = (1/9, 1/9, 0)", "equivalent_wavevectors": 6, "frequency_cm-1": 46, "speed_km_per_s": 3.7, "lifetime_ps": 16, "percent_of_heat": 1.8}], "heat_capacity_weighted_anharmonic_linewidth_percent_of_frequency": 1.3, "cubic_forces_at_classical_thermal_displacements_percent_of_harmonic": 23, "four_phonon_percent_of_heat_carrying_phonons_scattering": 8, "tunnelling_percent_of_conductivity": 5}, "structure": {"cell": {"a": 6.679, "c": 7.08}, "sites": [["Eu", "3a", 0.3964, 0, "2/3"], ["Ir", "3a", 0.8687, 0, "2/3"], ["Ir", "3b", 0.4882, 0, "1/6"], ["P", "6c", 0.1194, 0.7797, 0.0433]], "relaxed_in": "r²SCAN", "starting_structure": "a calculated one from the Materials Project"}, "ground_state": {"method": "r²SCAN", "program": "dft", "energy_above_hull_meV_per_atom": 0, "magnetic_order": "antiferromagnetic"}, "notes_on_the_results": {"notes": ["The forces are those of the antiferromagnetic state that was calculated, at 0 K. Its spins then have less symmetry than the crystal, so the fit averages the force constants over their domains, and misses the harmonic forces by 0.7%. Heat that the spins carry is left out, and so is their scattering of phonons. That scattering would lower the lattice's part, above all where the spins are disordered. In our test at 300 K, MnF₂, MnO and MnTe, and NiO and Fe₂O₃ with a U, came out at 0.7 to 1.4 times their measured conductivities, but Cr₂O₃ at 3.4 times.", "The conductivity would be 9% higher without four-phonon scattering, and unchanged in the relaxation-time approximation.", "Our own correction for the longest sound waves, which phono3py's mesh samples poorly, gives 12% of the conductivity.", "The grains' walls are taken to scatter every phonon. The conductivity in grains includes 0.15 W/(m K) of tunnelling, which was calculated again with the walls' scattering added to the modes' widths. The values by axis within one grain include tunnelling.", "Tunnelling isn't calculated again for the mean values without four-phonon scattering and with one isotope of each element, but is held at 0.15 W/(m K).", "By the fitted force constants, the lowest optical mode at Γ is 85 cm⁻¹, moving the atoms mostly perpendicular to c, with 86% of its kinetic energy on Eu and 13% on Ir; and the lowest mode of the waves that double the cell, at A, is 47 cm⁻¹, moving the atoms mostly perpendicular to c, with 80% of its kinetic energy on Ir (64% on Ir2 and 16% on Ir1) and 14% on Eu. A mode can be low because its atoms are heavy, so these shares needn't show which atom is held most loosely.", "A separate calculation of its harmonic spectrum, by frozen waves, found no imaginary mode at its own wavevectors."]}, "run_times": {"this_property": ["Drawing of randomly displaced supercells: 3 s on 4 vCPUs (AMD EPYC).", "r²SCAN single point, 50 runs (spin-polarised): from 2.0 min (90 atoms, 12 k-points) to 9.5 min (150 atoms, 12 k-points) on 16 vCPUs (AMD EPYC), summing to 4.7 h.", "r²SCAN single point, 2 runs (150 atoms, 32 k-points, spin-polarised): 12 to 15 min each on 32 vCPUs (Intel Xeon).", "PBEsol+U single point (30 atoms, 24 k-points, spin-polarised): 79 s on 4 vCPUs (AMD EPYC).", "PBEsol+U single point, 2 runs (30 atoms, spin-polarised): 47 s (72 k-points) and 65 s (80 k-points) on 16 vCPUs (AMD EPYC).", "PBEsol+U relaxation (30 atoms, 45 k-points, spin-polarised, 5 steps): 73 s on 16 vCPUs (AMD EPYC).", "PBEsol+U single point with band energies, 3 runs (30 atoms, 72 k-points, spin-polarised): from 2.6 min (bands at 91 k-points) to 3.0 min (bands at 90 k-points) on 16 vCPUs (AMD EPYC), summing to 8.2 min.", "PBEsol+U DFPT permittivity and Born charges with their ground state (30 atoms, 72 k-points, 144-point k-mesh for the density and further k-points of its own for the field's response, spin-polarised): 24 min on 32 vCPUs (Intel Xeon).", "phono3py and FourPhonon, phonon Boltzmann transport with three-phonon scattering and randomly sampled four-phonon processes, after a fit of force constants to given forces (15 atoms, 567 three-phonon q-points): 4.2 min on 16 vCPUs (AMD EPYC).", "Together these used 106 vCPU-hours."]}}